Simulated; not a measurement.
{"formula": "CePaAsN2", "space_group": "I4mm", "property": "band gap", "method": {"name": "HSE06, without phonons or spin–orbit coupling, but for the values that name the coupling", "program": "dft", "known_error": "In our three tests on gaps that end in an empty f level, HSE06 without spin–orbit coupling lay 0 to 1.1 eV above the measured optical gap."}, "notes": ["The change that spin–orbit coupling makes to the gap is from HSE06 made self-consistent with it.", "Coordinates of k are in the reciprocal axes of the conventional cell.", "The remaining notes are on the crystal's structure and ground state.", "Few compounds of Pa have been made, so a missing competing phase is likelier than usual.", "The ground state's two gaps alone don't show whether spin–orbit coupling has inverted the bands."], "values": {"band_gap_eV": 0.69, "gap_type": "indirect", "valence_top_at": "Γ", "conduction_bottom_at": "zone-boundary point k = (0, 0, 1)", "least_direct_gap_eV": 0.83, "least_direct_gap_at": "Γ", "band_gap_with_spin_orbit_eV": 0.5, "least_direct_gap_with_spin_orbit_eV": 0.59}, "structure": {"cell": {"a": 3.86, "c": 12.15}, "sites": [["Ce", "2a", 0, 0, 0], ["Pa", "2a", 0, 0, 0.3054], ["As", "2a", 0, 0, 0.6525], ["N", "4b", 0, 0.5, 0.3946]], "relaxed_in": "r²SCAN", "starting_structure": "a calculated one from the Alexandria database"}, "ground_state": {"method": "r²SCAN", "program": "dft", "energy_above_hull_meV_per_atom": 1, "band_gap_eV": 0.41, "band_gap_with_spin_orbit_eV": 0.24, "magnetic_order": "none"}, "run_times": {"this_property": ["HSE06 single point with band energies (5 atoms, 147 k-points, bands at 5 k-points): 31 s on 16 vCPUs (AMD EPYC).", "HSE06 single point (5 atoms, 147 k-points): 32 s on 16 vCPUs (Intel Xeon).", "HSE06+SOC single point with band energies, 2 runs (5 atoms, 147 k-points): 1.8 min (bands at 3 k-points) and 4.0 min (bands at 2 k-points) on 16 vCPUs.", "Together these used 1.8 vCPU-hours."]}}